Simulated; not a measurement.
{"formula": "AgGaAl5", "space_group": "P4/mmm", "property": "relaxed structure and formation energy", "method": {"name": "r²SCAN", "program": "dft", "known_error": "On alloys and other crystals with few anions or none in our tests, it missed measured formation enthalpies by 0.05 eV per atom and volumes by 1.5% on average. Its competing phases and elements may have used any of our builds. Put on one zero, their energies agreed within 0.13 meV per atom in nine of ten, but about one magnetic run in fifty ended in another state."}, "notes": ["A learned potential took the relaxation's first steps, and DFT finished it. No distortion of lower symmetry was looked for, except any that an order of spins or orbitals brings, so the crystal may be unstable against one.", "The hull is built from a list of measured and predicted phases of these elements, in the same method. Most of those were relaxed by a learned potential and then loosely by DFT, which in a few left the potential's cell as it was.", "In our tests the cohesive energies of 22 transition metals missed by 0.4 eV per atom on average, and a compound carries its elements' errors in proportion.", "The states at the Fermi level are averaged over about 0.1 eV.", "A label such as Al1 counts that element's sites, in the structure's order.", "The formation energy is relative to fcc Ag, α-Ga and fcc Al.", "Our list of phases has no other structure of this formula, so none was compared."], "structure": {"cell": {"a": 3.951, "c": 7.846}, "sites": [["Ag", "1a", 0, 0, 0], ["Ga", "1b", 0, 0, 0.5], ["Al", "1d", 0.5, 0.5, 0.5], ["Al", "4i", 0, 0.5, 0.2336]], "relaxed_in": "r²SCAN", "before_relaxation": {"source": "a calculated one from the Alexandria database", "space_group": "P4/mmm", "cell": {"a": 4.073, "c": 7.626}, "sites": [["Ag", "1a", 0, 0, 0], ["Ga", "1b", 0, 0, 0.5], ["Al", "1d", 0.5, 0.5, 0.5], ["Al", "4i", 0, 0.5, 0.2337]]}}, "values": {"formation_energy_eV_per_atom": 0.095, "energy_above_hull_meV_per_atom": 108, "cohesive_energy_eV_per_atom": 3.29, "band_gap_eV": 0.0, "states_at_fermi_level_per_eV_per_atom": 0.41, "unenhanced_sommerfeld_coefficient_mJ_per_K2_per_mol_of_atoms": 0.98, "density_g_per_cm3": 4.24, "volume_Å3_per_atom": 17.5, "magnetic_order": "none", "dimensions_of_bonding": 3, "is_polar": false, "nearest_neighbours_Å": {"Ag–Al": 2.69, "Ga–Al": 2.79}, "neighbours": {"Ag": "8 Al at 2.69 Å [distorted cube]", "Ga": "12 Al (4 at 2.79 and 8 at 2.88 Å) [cuboctahedron]", "Al1": "4 Ga at 2.79 Å and 8 Al at 2.88 Å [cuboctahedron]", "Al2": "2 Ag at 2.69 Å, 6 Al (4 at 2.79 and 2 at 2.88 Å) and 2 Ga at 2.88 Å"}, "shortest_distances_of_other_pairs_Å": {"Ag–Ga": 3.92, "Ag–Ag": 3.95, "Ga–Ga": 3.95}, "lowest_mixture_of_other_formulas": [{"formula": "Al", "share_of_atoms": 0.571}, {"formula": "AgAl", "space_group": "Pmmn", "share_of_atoms": 0.286, "formation_energy_eV_per_atom": -0.043, "structure_is_from": "Alexandria"}, {"formula": "Ga", "share_of_atoms": 0.143}], "energy_above_that_mixture_meV_per_atom": 108}, "notes_on_the_results": {"notes": ["No moments survive from a start with parallel spins."]}, "run_times": {"relaxation_and_ground_state": ["The learned potential PET-MAD, first guess at the structure, which DFT may not use (7 atoms): 11 s on 4 vCPUs (AMD EPYC).", "r²SCAN single point, 4 runs (7 atoms): from 6 s (294 k-points, light settings) to 10 s (810 k-points) on 4 vCPUs (Intel Xeon), summing to 35 s.", "r²SCAN relaxation (7 atoms, 294 k-points, 5 steps): 9 s on 4 vCPUs (Intel Xeon).", "r²SCAN relaxation (7 atoms, 810 k-points, 4 steps): 5 s on 16 vCPUs (AMD EPYC).", "r²SCAN single point with band energies (7 atoms, 384 k-points, bands at 186 k-points): 12 s on 4 vCPUs (Intel Xeon).", "Together these used 5.8 vCPU-minutes."]}}